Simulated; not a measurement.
{"formula": "Mo3NiB3", "space_group": "Cmcm", "property": "surface energy and work function", "of": {"face": "(1 3 0)", "termination": "2 B, with Mo2B at 0.22 Å beneath it as cut"}, "method": {"name": "r²SCAN on a slab", "program": "dft", "known_error": "In our r²SCAN tests, work functions were 0.2 eV too low on average and up to 0.7 (37 faces of 16 crystals), and five elements' mean surface energies within 21% of measurement; compounds' are untested."}, "notes": ["The slab has no spin, so any moment that Ni would take up at the face is left out.", "The surface stress is rough: in our test on one face of a metal, it went from 0.8 to 1.9 N/m with the mesh and the thickness.", "The cut breaks 29.3 Mo–B (2.30 to 2.53 Å), 23.5 Mo–Mo (2.84 to 3.18 Å), 11.7 Mo–Ni (2.66 to 2.68 Å) and 5.9 Ni–B (2.08 Å) bonds per nm², for the two new faces together.", "The slab is bare and stoichiometric. A learned potential (PET-OMat) chose its cut and starting positions, from which r²SCAN relaxed it. A reconstruction may have been missed, and no other thickness was tried."], "structure": {"cell": {"a": 3.177, "b": 8.41, "c": 10.73}, "sites": [["Mo", "4c", 0, 0.0006, 0.25], ["Mo", "8f", 0, 0.287, 0.1086], ["Ni", "4a", 0, 0, 0], ["B", "4c", 0, 0.7065, 0.25], ["B", "8f", 0, 0.4122, 0.6039]], "relaxed_in": "r²SCAN", "starting_structure": "a calculated one from the Materials Project", "slab": {"atoms": 70, "thickness_A": 10.5, "surface_cell": {"a": 6.36, "b": 10.73, "gamma": 90.0}}}, "values": {"surface_energy_J_per_m2": 3.04, "work_function_eV": 4.85, "tensile_surface_stress_averaged_over_directions_N_per_m": 3.8, "outer_atoms_move_out_from_slab_middle_A": {"B": -0.06}}, "ground_state": {"method": "r²SCAN", "program": "dft", "energy_above_hull_meV_per_atom": 0, "magnetic_order": "none"}, "run_times": {"this_property": ["The learned potential PET-OMat, first guess at the structure, which DFT may not use (14 atoms): 17 s on 4 vCPUs (AMD EPYC).", "The learned potential PET-OMat, screening and relaxations of candidate slabs, 4 runs: from 32 s (at most 112 atoms, 1 face) to 3.7 min (at most 112 atoms, 13 faces) on 16 vCPUs, summing to 6.0 min.", "r²SCAN relaxation in a fixed cell, 4 runs (cell with vacuum): from 22 s (14 atoms, 144 k-points, 5 steps) to 2.7 min (98 atoms, 20 k-points, 7 steps) on 16 vCPUs (AMD EPYC), summing to 5.5 min.", "r²SCAN single point, 8 runs: from 23 s (14 atoms, 2,023 k-points) to 1.9 min (98 atoms, 42 k-points, cell with vacuum) on 16 vCPUs (AMD EPYC), summing to 6.8 min.", "Together these used 4.9 vCPU-hours.", "These runs were for 4 cuts of its faces together."]}}